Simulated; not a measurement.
{"formula": "La2P3", "space_group": "R-3m", "property": "orbital make-up of the electronic states", "method": {"name": "r²SCAN, with Löwdin's projections of the states", "program": "our DFT code", "known_error": "In our tests on 61 crystals, our DFT code and VASP agreed within 0.05 eV on a centre and 1 point on a share nine times in ten, but another choice of orbitals often changes a share by 10 to 60% of itself, and typically moves a centre by 0.1 eV, or by 0.3 for an early metal's d and 0.7 for a metal's p."}, "notes": ["Our DFT code projects the states on free atoms' orbitals, made orthogonal by Löwdin's method, and our own script averages over energy, so counts and shares are approximate.", "A shell's centre is the mean energy of the middle 80% of its filled states, over all its element's atoms, and its marks are the means around their 10% and 90% points. Its count includes its share of the bonds, so a formally empty shell has one too.", "Energies are from the Fermi level, and states are counted down to −12 eV, or −17 for La 5d and P 3p. A shell may have gaps between its marks, so its centre is a mean and needn't be a level. Weight in a distant band can pull a mark far out, and the centre too.", "Densities of states are of both spins, and are converged to about 5%, except beside narrow peaks and in dips. Those at the Fermi level are averaged over about 0.1 eV, so beside a steep edge they take in its tail.", "The rest of the states lies in shells that aren't named, such as most elements' outer s, or in no orbital, as between the atoms. Most metals' empty p shells aren't projected on, so their neighbours' counts and shares take in part of that weight.", "The d shell of La is wide enough to take in part of the neighbours' states, so its weight in the filled states and at the Fermi level can be too high.", "The f shell of La is empty in the free atom, so its count is mixed in from other states, and its weight in the filled states and at the Fermi level depends much on the projection."], "values": {"filled_shells": {"La 5d": {"electrons_per_atom": 2.0, "centre_eV": -3.12, "lower_mark_eV": null, "upper_mark_eV": -1.0}, "La 4f": {"electrons_per_atom": 0.2, "centre_eV": -1.66, "lower_mark_eV": -5.5, "upper_mark_eV": -0.3}, "P 3p": {"electrons_per_atom": 3.5, "centre_eV": -3.15, "lower_mark_eV": -7.1, "upper_mark_eV": -1.2}}, "states_at_the_fermi_level_per_eV_per_atom": 0.24, "mean_states_per_eV_per_atom_in_ranges_from_the_fermi_level": {"−1.5 to 0 eV": 0.35, "−0.3 to 0 eV": 0.29, "0 to 0.3 eV": 0.24, "0 to 1.5 eV": 0.46}, "shares_at_the_fermi_level_percent": {"P 3p": 45, "La 5d": 33, "La 4f": 10, "the rest": 12}, "states_at_the_fermi_level_per_eV_per_atom_of_its_element": {"La 5d": 0.2, "La 4f": 0.06, "P 3p": 0.18}}, "structure": {"cell": {"a": 4.228, "c": 22.83}, "sites": [["La", "6c", 0, 0, 0.4112], ["P", "3a", 0, 0, 0], ["P", "6c", 0, 0, 0.1692]], "relaxed_in": "r²SCAN", "starting_structure": "a calculated one from the Alexandria database"}, "ground_state": {"method": "r²SCAN", "program": "our DFT code", "energy_above_hull_meV_per_atom": 143, "magnetic_order": "none"}, "notes_on_the_results": {"notes": ["Part of La 5d lies far down, among the s bands, which pull its lower mark down to −9.7 eV, so that isn't given as a value.", "Within 1.5 eV of the Fermi level the density of states, per eV and atom and averaged over about 0.1 eV, is highest (0.95) at +1.45 eV. Within 1.5 eV of the Fermi level it is lowest (0.20) at −0.80 eV."]}, "run_times": {"this_property": ["Our DFT code, r²SCAN single point with density of states (5 atoms, 10×10×10 k-mesh, 18×18×18 k-mesh for the density of states): 22 s on 16 vCPUs (Intel Xeon)."]}}